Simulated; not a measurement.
{"formula": "LaPdSn2", "space_group": "Cmcm", "property": "plasma frequency and Fermi velocity", "method": {"name": "r²SCAN", "program": "The DFT code and BoltzTraP2 26.3.1", "known_error": "In our tests on 28 metals, its plasma frequencies missed the measured ones by 13% in the median and were mostly too high, most of all in the magnets Fe and FeSn, at 1.7 and 2.6 times the measured."}, "notes": ["BoltzTraP2 interpolated the bands from 1283 irreducible k-points. The sums over the Fermi surface are at 300 K, without spin–orbit coupling. The plasma frequency is Drude's, unscreened. All electrons are taken to have one mean free path λ, which isn't calculated. Correlations that make electrons heavier are left out."], "values": {"plasma_frequency_eV": 4.09, "rms_fermi_velocity_1e5_m_per_s": 6.21, "resistivity_times_mean_free_path_1e-16_ohm_m2": 19.4, "lowest_plasma_frequency_eV": 3.02, "highest_plasma_frequency_eV": 4.57, "resistivity_times_mean_free_path_along_best_axis_1e-16_ohm_m2": 15.6, "resistivity_times_mean_free_path_along_worst_axis_1e-16_ohm_m2": 32.7}, "structure": {"cell": {"a": 4.553, "b": 19.24, "c": 4.634}, "sites": [["La", "4c", 0, 0.1081, 0.25], ["Pd", "4c", 0, 0.323, 0.25], ["Sn", "4c", 0, 0.458, 0.25], ["Sn", "4c", 0, 0.7488, 0.25]], "relaxed_in": "r²SCAN", "starting_structure": "a calculated one from the Materials Project"}, "ground_state": {"method": "r²SCAN", "program": "dft", "energy_above_hull_meV_per_atom": 0, "magnetic_order": "none"}, "notes_on_the_results": {"notes": ["The plasma frequency is 4.57 eV along c, 4.49 along a and 3.02 along b, with a root mean square of 4.09.", "The resistivity times λ is 15.6 × 10⁻¹⁶ Ω m² along c, 16.7 along a and 32.7 along b, with a harmonic mean of 19.4."]}, "run_times": {"this_property": ["r²SCAN single point with band energies (8 atoms, 280 k-points, bands at 79 k-points): 25 s on 4 vCPUs (AMD EPYC).", "r²SCAN single point with band energies, 6 runs (8 atoms, 280 k-points): from 10 s (bands at 320 k-points) to 92 s (bands at 1,283 k-points) on 16 vCPUs, summing to 2.9 min.", "BoltzTraP2, band interpolation and Boltzmann transport, 4 runs (8 atoms, 5 bands): from 5 s (79 irreducible k-points) to 11 s (1,283 irreducible k-points) on 4 vCPUs (AMD EPYC), summing to 26 s.", "Together these used 50 vCPU-minutes."]}}